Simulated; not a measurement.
{"formula": "Pd6PtCu2", "space_group": "P4_2/mnm", "property": "magnetic ground state among collinear orders", "method": {"name": "r²SCAN", "program": "dft", "known_error": "On metals with no moment on V to Ni or in an f shell in our tests, it told rightly whether a magnet has a net moment or is an antiferromagnet in 4 of 7, gave moments to 7 of 18 that have no magnetic order, and made weak magnets' moments several times too large. Its competing phases and elements may have used any of our builds. Put on one zero, their energies agreed within 0.13 meV per atom in nine of ten, but about one magnetic run in fifty ended in another state."}, "notes": ["The moments are spins alone, and a site's is that within a sphere whose radius is about 0.4 of its atom's shortest bond.", "A label such as Pd1 counts that element's sites, in the structure's order.", "The values with spin–orbit coupling rest on a further run, with no atom moved and the spins started along c. All the others leave it out.", "The magnetic orders were compared without spin–orbit coupling, which is strong on Pt, and can change which is lowest."], "caution": "Some of these results are doubtful; see the notes after them.", "structure": {"cell": {"a": 8.193, "c": 3.836}, "sites": [["Pd", "4f", 0.3347, 0.3347, 0], ["Pd", "8i", 0.0002, 0.3302, 0], ["Pt", "2a", 0, 0, 0], ["Cu", "4g", 0.3334, 0.6666, 0]], "relaxed_in": "r²SCAN", "starting_structure": "a calculated one from the Alexandria database"}, "values": {"magnetic_order": "ferromagnetic", "kind_of_order_is_decided_in_this_method": true, "net_moment_μB_per_formula_unit": 2.08, "magnetisation_T": 0.19, "site_moments_μB": {"Pd1": 0.31, "Pd2": 0.27, "Pt": 0.37, "Cu": 0.04}, "spin_polarisation_at_fermi_level_percent": -34, "with_spin_orbit": {"sizes_of_spin_moments_μB": {"Pd": 0.21, "Pt": 0.27}, "net_spin_moment_μB_per_formula_unit": 1.51}, "without_it_on_the_same_k_points": {"sizes_of_spin_moments_μB": {"Pd": 0.25, "Pt": 0.32}, "net_spin_moment_μB_per_formula_unit": 1.78}, "list_of_orders": [{"order": "parallel spins", "energy_meV_per_magnetic_atom": 0}, {"order": "no moments", "energy_meV_per_magnetic_atom": 3.4}]}, "ground_state": {"method": "r²SCAN", "program": "dft", "energy_above_hull_meV_per_atom": 18}, "notes_on_the_results": {"notes": ["By their coarse meshes of k-points, the list's energies can be several meV off.", "The polarisation is averaged over about 0.1 eV, and is negative since it favours the minority spin.", "DFT often gives a metal weak moments that the real one lacks, so this one's may not be real.", "This is the lowest state found from 67 collinear starts. The list's distances and energies, per Pd or Pt atom, are from rougher runs with fewer k-points, on the structure relaxed from parallel spins. With the two compared states relaxed and with the full k-points, the best other state lies 5.0 meV per Pd or Pt atom higher."]}}